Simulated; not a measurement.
{"formula": "Mn2TiGa", "space_group": "Fm-3m", "property": "plasma frequency and Fermi velocity", "method": {"name": "r²SCAN", "program": "The DFT code and BoltzTraP2 26.3.1", "known_error": "In our tests on 28 metals, its plasma frequencies missed the measured ones by 13% in the median and were mostly too high, most of all in the magnets Fe and FeSn, at 1.7 and 2.6 times the measured."}, "notes": ["BoltzTraP2 interpolated the bands from 120 irreducible k-points. The sums over the Fermi surface are at 300 K, without spin–orbit coupling. The plasma frequency is Drude's, unscreened. All electrons are taken to have one mean free path λ, which isn't calculated. Correlations that make electrons heavier are left out.", "These are the figures of the magnetic order that is given, and can change much with that order.", "The remaining notes are on the crystal's structure and ground state.", "r²SCAN can give a metal moments that are too large, or that the real one lacks, and can choose the wrong order.", "r²SCAN's large moments on Mn made several metals' volumes over 5% too large in our tests."], "structure": {"cell": {"a": 6.108}, "sites": [["Mn", "8c", 0.25, 0.25, 0.25], ["Ti", "4a", 0, 0, 0], ["Ga", "4b", 0.5, 0.5, 0.5]], "relaxed_in": "r²SCAN", "starting_structure": "a calculated one from the Open Quantum Materials Database"}, "values": {"plasma_frequency_eV": 5.27, "rms_fermi_velocity_1e5_m_per_s": 4.7, "resistivity_times_mean_free_path_1e-16_ohm_m2": 8.87, "spin_polarisation_of_current_percent": 36}, "ground_state": {"method": "r²SCAN", "program": "dft", "energy_above_hull_meV_per_atom": 15, "magnetic_order": "ferrimagnetic"}, "notes_on_the_results": {"notes": ["The mean plasma frequency is 4.34 eV for the majority spin and 2.98 eV for the minority spin, which add in squares. In these sums the two spins have 0.25 and 0.43 states per eV and atom, with root-mean-square velocities of 6.35 and 3.36 × 10⁵ m/s. With one relaxation time, the current's spin polarisation is 36%, in favour of the majority spin."]}, "run_times": {"this_property": ["r²SCAN single point with band energies, 3 runs (4 atoms, 16×16×16 k-mesh, spin-polarised): from 26 s (bands at 56 k-points) to 30 s (bands at 320 k-points) on 4 vCPUs (Intel Xeon), summing to 85 s.", "BoltzTraP2, band interpolation and Boltzmann transport, 2 runs (4 atoms, 6 bands): 12 s (56 irreducible k-points) and 12 s (120 irreducible k-points) on 4 vCPUs (AMD EPYC).", "Together these used 7.3 vCPU-minutes."]}}